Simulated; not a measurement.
{"formula": "La8CN3", "space_group": "C2/m", "property": "plasma frequency and Fermi velocity", "method": {"name": "r²SCAN+rVV10", "program": "The DFT code and BoltzTraP2 26.3.1", "known_error": "In our tests on 28 metals, its plasma frequencies missed the measured ones by 13% in the median and were mostly too high, most of all in the magnets Fe and FeSn, at 1.7 and 2.6 times the measured."}, "notes": ["BoltzTraP2 interpolated the bands from 1379 irreducible k-points. The sums over the Fermi surface are at 300 K, without spin–orbit coupling. The plasma frequency is Drude's, unscreened. All electrons are taken to have one mean free path λ, which isn't calculated. Correlations that make electrons heavier are left out.", "These are the figures of the magnetic order that is given, and can change much with that order.", "The remaining notes are on the crystal's structure and ground state.", "r²SCAN+rVV10 can give a metal moments that are too large, or that the real one lacks, and can choose the wrong order."], "values": {"plasma_frequency_eV": 2.58, "rms_fermi_velocity_1e5_m_per_s": 3.83, "resistivity_times_mean_free_path_1e-16_ohm_m2": 30.4, "lowest_plasma_frequency_eV": 1.97, "highest_plasma_frequency_eV": 2.91, "resistivity_times_mean_free_path_along_best_axis_1e-16_ohm_m2": 25.0, "resistivity_times_mean_free_path_along_worst_axis_1e-16_ohm_m2": 46.5, "spin_polarisation_of_current_percent": 8}, "structure": {"cell": {"a": 12.826, "b": 7.423, "c": 8.193, "beta": 125.87}, "sites": [["La", "4i", 0.248, 0, 0.2137], ["La", "4i", 0.2537, 0, 0.7879], ["La", "8j", 0.003, 0.2523, 0.7855], ["C", "2a", 0, 0, 0], ["N", "2b", 0, 0.5, 0], ["N", "4e", 0.25, 0.25, 0]], "relaxed_in": "r²SCAN+rVV10", "starting_structure": "a calculated one from the Alexandria database"}, "ground_state": {"method": "r²SCAN+rVV10", "program": "dft", "energy_above_hull_meV_per_atom": 17, "magnetic_order": "ferromagnetic", "kind_of_order_is_decided_in_this_method": false}, "notes_on_the_results": {"notes": ["The plasma frequency is 2.91 eV along b, 2.75 along a and 1.97 normal to the ab plane, with a root mean square of 2.58.", "The resistivity times λ is 25.0 × 10⁻¹⁶ Ω m² along b, 27.0 at 4° from a and 46.5 at 4° from the normal to the ab plane, with a harmonic mean of 30.4.", "The mean plasma frequency is 1.89 eV for the majority spin and 1.75 eV for the minority spin, which add in squares. In these sums the two spins have 0.19 and 0.27 states per eV and atom, with root-mean-square velocities of 4.37 and 3.41 × 10⁵ m/s. With one relaxation time, the current's spin polarisation is 8%, in favour of the majority spin."]}, "run_times": {"this_property": ["r²SCAN+rVV10 single point with band energies, 8 runs (12 atoms, 294 k-points, spin-polarised): from 59 s (bands at 82 k-points) to 1.9 min (bands at 690 k-points) on 16 vCPUs (AMD EPYC), summing to 12 min.", "BoltzTraP2, band interpolation and Boltzmann transport, 4 runs (12 atoms, 15 bands): from 3 s (82 irreducible k-points) to 11 s (1,379 irreducible k-points) on 4 vCPUs (AMD EPYC), summing to 21 s.", "Together these used 3.2 vCPU-hours."]}}